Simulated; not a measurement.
{"formula": "FePt6Ga", "space_group": "P4/mmm", "property": "plasma frequency and Fermi velocity", "method": {"name": "r²SCAN", "program": "The DFT code and BoltzTraP2 26.3.1", "known_error": "In our tests on 28 metals, its plasma frequencies missed the measured ones by 13% in the median and were mostly too high, most of all in the magnets Fe and FeSn, at 1.7 and 2.6 times the measured."}, "notes": ["BoltzTraP2 interpolated the bands from 7224 irreducible k-points. The sums over the Fermi surface are at 300 K, without spin–orbit coupling. The plasma frequency is Drude's, unscreened. All electrons are taken to have one mean free path λ, which isn't calculated. Correlations that make electrons heavier are left out.", "These are the figures of the magnetic order that is given, and can change much with that order.", "The remaining notes are on the crystal's structure and ground state.", "r²SCAN puts the magnetic metals Cr, Fe and Co too low in energy beside many of their compounds, so one that has been made can seem unstable, most of all where that element is among its competing phases.", "r²SCAN can give a metal moments that are too large, or that the real one lacks, and can choose the wrong order."], "values": {"plasma_frequency_eV": 3.97, "rms_fermi_velocity_1e5_m_per_s": 3.64, "resistivity_times_mean_free_path_1e-16_ohm_m2": 12.2, "lowest_plasma_frequency_eV": 3.61, "highest_plasma_frequency_eV": 4.14, "resistivity_times_mean_free_path_along_best_axis_1e-16_ohm_m2": 11.2, "resistivity_times_mean_free_path_along_worst_axis_1e-16_ohm_m2": 14.6}, "structure": {"cell": {"a": 3.892, "c": 7.816}, "sites": [["Fe", "1a", 0, 0, 0], ["Pt", "1c", 0.5, 0.5, 0], ["Pt", "1d", 0.5, 0.5, 0.5], ["Pt", "4i", 0, 0.5, 0.2472], ["Ga", "1b", 0, 0, 0.5]], "relaxed_in": "r²SCAN", "starting_structure": "a calculated one from the Alexandria database"}, "ground_state": {"method": "r²SCAN", "program": "dft", "energy_above_hull_meV_per_atom": 9, "magnetic_order": "antiferromagnetic"}, "notes_on_the_results": {"notes": ["The plasma frequency is 4.14 eV in the ab plane and 3.61 along c, with a root mean square of 3.97. On their own k-mesh, these sums have 0.67 states per eV and atom at the Fermi level.", "The resistivity times λ is 11.2 × 10⁻¹⁶ Ω m² in the ab plane and 14.6 along c, with a harmonic mean of 12.2."]}, "run_times": {"this_property": ["r²SCAN single point with band energies, 37 runs (16 atoms, 400 k-points, spin-polarised): from 38 s (bands at 63 k-points) to 1.7 min (bands at 380 k-points) on 16 vCPUs (AMD EPYC), summing to 51 min.", "BoltzTraP2, band interpolation and Boltzmann transport, 5 runs (16 atoms, 18 bands): from 4 s (63 irreducible k-points) to 50 s (2,663 irreducible k-points) on 4 vCPUs (AMD EPYC), summing to 76 s.", "BoltzTraP2, band interpolation and Boltzmann transport (16 atoms, 18 bands, 7,224 irreducible k-points): 2.8 min on 32 vCPUs (AMD EPYC).", "Together these used 15 vCPU-hours."]}}